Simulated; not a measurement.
{"formula": "TmVO4", "space_group": "I4_1/amd", "property": "Seebeck coefficient against doping and temperature", "of": {"carriers": "electrons"}, "method": {"name": "Boltzmann equation at a constant relaxation time, on HSE06's bands without spin–orbit coupling, as our own script fitted them to its levels and r²SCAN's", "program": "Our DFT code and BoltzTraP2 26.3.1", "known_error": "In our only tests with gaps over 1 eV in r²SCAN, on three oxides and TiCoSb, whose gaps reach 2.2 eV, it fell short of all 14 measured coefficients, typically by a third. Those tests were with spin–orbit coupling."}, "notes": ["BoltzTraP2 interpolated the bands from 112 k-points that symmetry leaves distinct, and misses further points near the edges by about 1 meV.", "Each mass is that of one parabolic band with as many electrons and the same conductivity or Seebeck coefficient.", "The values without an axis are for grains of all orientations side by side.", "While one sign of carrier conducts, the coefficient depends on how the relaxation time changes with energy, and not on its length. The second set of values has scattering in proportion to the density of states, which in doped crystals missed measurements by more, nearly always falling short, and sometimes had the wrong sign.", "The highest power factor is sought among the dopings of 10¹⁷ to 10²¹ per cm³ that give the coefficient the carriers' own sign, and leave the Fermi level within 0.5 eV of the gap.", "Doping only moves the Fermi level in the static crystal's bands, which is crude at 10²¹ per cm³. Phonon drag and polarons are left out, and whether the crystal can be so doped or so heated isn't calculated.", "The remaining notes are on the crystal's structure and ground state.", "Tm is calculated as trivalent, with its 4f electrons held in the core, so their moment and levels are left out. Its PAW file is pslibrary's, regenerated with an added f projector that was set by agreement with VASP.", "Tm's empty 4f level may really lie below the conduction band, and narrow the gap.", "The gap in r²SCAN is usually too narrow, unless a real 4f level lies inside it."], "caution": "Some of these results are doubtful; see the notes after them.", "structure": {"origin_choice": 2, "cell": {"a": 7.026, "c": 6.214}, "sites": [["Tm", "4a", 0, 0.75, 0.125], ["V", "4b", 0, 0.25, 0.375], ["O", "16h", 0, 0.0639, 0.199]], "relaxed_in": "r²SCAN", "starting_structure": "a calculated one from the Materials Project"}, "values": {"net_doping_per_cm3": [1e+18, 1e+19, 1e+20, 1e+21], "seebeck_coefficient_microvolt_per_K": {"300 K": [-510, -314, -136, -36], "600 K": [-601, -404, -213, -71], "900 K": [-655, -457, -264, -100]}, "seebeck_coefficient_with_scattering_by_density_of_states_microvolt_per_K": {"300 K": [-458, -264, -98, -15], "600 K": [-548, -351, -165, -34], "900 K": [-600, -402, -210, -52]}, "seebeck_coefficient_by_axis_microvolt_per_K": {"a": {"300 K": [-510, -314, -136, -37], "600 K": [-602, -404, -214, -72], "900 K": [-656, -458, -265, -102]}, "c": {"300 K": [-510, -314, -135, -35], "600 K": [-600, -402, -212, -68], "900 K": [-654, -456, -262, -98]}}, "conductivity_over_relaxation_time_1e18_per_ohm_m_s": {"300 K": [0.024, 0.24, 2.4, 20], "600 K": [0.023, 0.23, 2.3, 19], "900 K": [0.022, 0.22, 2.1, 18]}, "conductivity_over_relaxation_time_by_axis_1e18_per_ohm_m_s": {"a": {"300 K": [0.021, 0.21, 2.1, 18], "600 K": [0.02, 0.2, 2.0, 17], "900 K": [0.019, 0.19, 1.9, 16]}, "c": {"300 K": [0.03, 0.3, 2.9, 24], "600 K": [0.029, 0.28, 2.8, 24], "900 K": [0.027, 0.27, 2.6, 22]}}, "fermi_level_above_the_conduction_band_bottom_eV": {"300 K": [-0.09, -0.03, 0.06, 0.29], "600 K": [-0.23, -0.11, 0.02, 0.28], "900 K": [-0.4, -0.22, -0.03, 0.26]}, "conductivity_mass_in_electron_masses": {"300 K": [1.2, 1.2, 1.2, 1.4], "600 K": [1.2, 1.2, 1.2, 1.5], "900 K": [1.3, 1.3, 1.3, 1.5]}, "seebeck_mass_in_electron_masses": {"300 K": [1.1, 1.1, 1.1, 1.2], "600 K": [1.2, 1.2, 1.2, 1.2], "900 K": [1.2, 1.2, 1.2, 1.2]}, "highest_power_factor_over_relaxation_time_1e10_W_per_m_K2_s": {"300 K": 4.4, "600 K": 12, "900 K": 20}, "doping_at_that_power_factor_per_cm3": {"300 K": 1e+20, "600 K": 3e+20, "900 K": 5e+20}, "seebeck_coefficient_at_that_power_factor_microvolt_per_K": {"300 K": -136, "600 K": -138, "900 K": -145}, "gap_of_these_bands_eV": 4.47}, "ground_state": {"method": "r²SCAN", "program": "our DFT code", "energy_above_hull_meV_per_atom": 0, "magnetic_order_without_4f_moments": "none"}, "notes_on_the_results": {"notes": ["The bands are r²SCAN's, corrected by a fit to HSE06's own levels at 57 k-points. Near the edges the fit misses a point that is left out of it by about 1 meV, on average.", "The bands have a gap of 4.47 eV, against a gap of 3.32 eV in r²SCAN. The 4f electrons of Tm are held in the core. That leaves out their moments, which would scatter the carriers, and their levels, which may lie in the gap and trap them.", "Within 0.3 eV of their bottom, the conduction bands have minima at Γ (one valley).", "These bands leave out spin–orbit coupling, which our DFT code can't give with the PAW files that we made to hold 4f in the core. It would change the coefficient wherever it splits or moves a band's edge. In VASP's r²SCAN, the bands have a gap of 3.31 eV with it, and a gap of 3.31 eV without."]}, "run_times": {"this_property": ["Our DFT code, r²SCAN single point with band energies, 3 runs (12 atoms, 4×4×4 k-mesh): from 7 s (bands at 9 k-points) to 14 s (bands at 104 k-points) on 4 vCPUs (AMD EPYC), summing to 30 s.", "Gaussian-process model of a hybrid's correction to the bands, 3 runs: 1 s each on 4 vCPUs, summing to 3 s.", "Our DFT code, HSE06 single point with band energies, 2 runs (12 atoms, 32 k-points, light settings): 2.2 min (bands at 28 k-points) and 2.2 min (bands at 20 k-points) on 16 vCPUs (AMD EPYC).", "BoltzTraP2, band interpolation and Boltzmann transport (12 atoms, 12 bands, 112 irreducible k-points): 5 s on 4 vCPUs (Intel Xeon).", "BoltzTraP2, band interpolation and search for valleys (12 atoms, 12 bands, 112 irreducible k-points): 2 s on 4 vCPUs (Intel Xeon).", "Together these used 73 vCPU-minutes."]}}